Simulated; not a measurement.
{"formula": "Y2Pd2Sn", "space_group": "C2/c", "property": "plasma frequency and Fermi velocity", "method": {"name": "r²SCAN", "program": "The DFT code and BoltzTraP2 26.3.1", "known_error": "In our tests on 28 metals, its plasma frequencies missed the measured ones by 13% in the median and were mostly too high, most of all in the magnets Fe and FeSn, at 1.7 and 2.6 times the measured."}, "notes": ["BoltzTraP2 interpolated the bands from 2100 irreducible k-points. The sums over the Fermi surface are at 300 K, without spin–orbit coupling. The plasma frequency is Drude's, unscreened. All electrons are taken to have one mean free path λ, which isn't calculated. Correlations that make electrons heavier are left out."], "caution": "The crystal's structure or ground state is in some doubt; see the notes after the results.", "structure": {"cell": {"a": 10.071, "b": 5.511, "c": 8.205, "beta": 106.09}, "sites": [["Y", "8f", 0.1521, 0.1606, 0.1509], ["Pd", "8f", 0.1325, 0.3637, 0.496], ["Sn", "4e", 0, 0.6951, 0.25]], "relaxed_in": "r²SCAN", "starting_structure": "a calculated one from the Alexandria database"}, "values": {"plasma_frequency_eV": 2.18, "rms_fermi_velocity_1e5_m_per_s": 3.13, "resistivity_times_mean_free_path_1e-16_ohm_m2": 35.7, "lowest_plasma_frequency_eV": 1.8, "highest_plasma_frequency_eV": 2.65, "resistivity_times_mean_free_path_along_best_axis_1e-16_ohm_m2": 25.4, "resistivity_times_mean_free_path_along_worst_axis_1e-16_ohm_m2": 49.0}, "ground_state": {"method": "r²SCAN", "program": "dft", "energy_above_hull_meV_per_atom": 23, "magnetic_order": "none"}, "notes_on_the_results": {"notes": ["The plasma frequency is 2.65 eV at 6° from the normal to the ab plane, 2.02 along b and 1.80 at 6° from a, with a root mean square of 2.18. On their own k-mesh, these sums have 0.41 states per eV and atom at the Fermi level.", "The resistivity times λ is 25.4 × 10⁻¹⁶ Ω m² at 5° from the normal to the ab plane, 41.0 along b and 49.0 at 5° from a, with a harmonic mean of 35.7.", "The remaining notes are on the crystal's structure and ground state.", "The crystal lies 23 meV per atom above another structure of this formula, one built by analogy with a form of Ce₂Pd₂Sn, in space group P4/mbm."]}, "run_times": {"this_property": ["r²SCAN single point with band energies, 8 runs (10 atoms, 200 k-points): from 20 s (bands at 115 k-points) to 52 s (bands at 320 k-points) on 16 vCPUs (Intel Xeon), summing to 4.7 min.", "BoltzTraP2, band interpolation and Boltzmann transport, 4 runs (10 atoms, 6 bands): from 2 s (115 irreducible k-points) to 20 s (2,100 irreducible k-points) on 4 vCPUs (Intel Xeon), summing to 30 s.", "Together these used 77 vCPU-minutes."]}}